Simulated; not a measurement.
{"formula": "CsScP2S7", "space_group": "C2", "property": "band gap", "method": {"name": "HSE06, without phonons or spin–orbit coupling, but for the values that name the coupling", "program": "dft", "known_error": "In our tests on 150 semiconductors to which it gave 1 to 4 eV, HSE06 missed the measured gap by 0.3 eV on average, and was up to about 1 eV too narrow in ionic ones."}, "values": {"band_gap_eV": 3.13, "gap_type": "direct", "valence_top_at": "Γ", "conduction_bottom_at": "Γ", "least_direct_gap_eV": 3.13, "band_gap_with_spin_orbit_eV": 3.13}, "structure": {"cell": {"a": 8.748, "b": 9.803, "c": 6.643, "beta": 98.45}, "sites": [["Cs", "2a", 0, 0, 0], ["Sc", "2b", 0, 0.6077, 0.5], ["P", "4c", 0.1946, 0.2539, 0.5877], ["S", "2b", 0, 0.1216, 0.5], ["S", "4c", 0.1277, 0.4166, 0.7385], ["S", "4c", 0.1651, 0.6362, 0.2134], ["S", "4c", 0.2037, 0.7831, 0.6622]], "relaxed_in": "r²SCAN+rVV10", "starting_structure": "a calculated one from the Open Quantum Materials Database"}, "ground_state": {"method": "r²SCAN+rVV10", "program": "dft", "energy_above_hull_meV_per_atom": 0, "band_gap_eV": 2.32, "magnetic_order": "none"}, "notes_on_the_results": {"notes": ["Spin–orbit coupling doesn't change the gap in r²SCAN on this structure, and so is taken not to change HSE06's."]}, "run_times": {"this_property": ["HSE06 single point with band energies (11 atoms, 42 k-points, bands at 4 k-points): 20 s on 16 vCPUs (AMD EPYC).", "r²SCAN single point, 2 runs (11 atoms): 15 s (36 k-points) and 18 s (150 k-points) on 4 vCPUs.", "r²SCAN single point with band energies (11 atoms, 36 k-points, bands at 89 k-points): 12 s on 16 vCPUs (AMD EPYC).", "r²SCAN single point with band energies (11 atoms, 36 k-points, bands at 5 k-points): 7 s on 4 vCPUs (AMD EPYC).", "r²SCAN+SOC single point with band energies (11 atoms, 36 k-points, with a search for the band edges over many further k-points): 20 s on 16 vCPUs (AMD EPYC).", "Together these used 17 vCPU-minutes.", "Of these, the runs added for a study of the band edges with spin–orbit coupling (methods run: r²SCAN, r²SCAN+SOC) used 11 vCPU-minutes.", "A calculation may also rest on runs that weren't added for it."]}}